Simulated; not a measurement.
{"material": "amorphous B₁O₁.₂₉N₀.₁₄ on monolayer MoSe₂", "family": "amorphous insulators on monolayer channels", "design": {"channel": "MoSe2", "host": "B", "guest": null, "share": 0.4, "nitrogen": 0.1}, "what": "one periodic stack of amorphous B₁O₁.₂₉N₀.₁₄ and monolayer MoSe₂, with two interfaces", "formula": "Mo12B66H8N10O88Se24", "method": "A stack is periodic, with one perfect trigonal prismatic sheet of 12 formula units between the two faces of a film of the insulator. The film was melted and quenched alone by the learned potential PET-MAD, with every mass set to 25 u, and four hydrogens on each face, which extra anions balance (two H₂O in an oxide). Restraints kept it within 21 Å, the anions apart, and each hydrogen on an anion near its face. That potential, with D3's dispersion, laid the sheet on the film and set the stack's height. Then r²SCAN+rVV10 relaxed its atoms for up to about eight steps at Γ, and r²SCAN at one other k-point lined up the sheet and the film's middle by the potentials at their atoms. The insulator's edges are medians over 6 cells of the glass alone, which PET-MAD quenched and r²SCAN relaxed. They are from PBE0 with 1/ε∞ of exact exchange, in one snapshot of PET-MAD's zero-point and 300 K vibrations. The sheet is cut from the 2H crystal, as r²SCAN+rVV10 relaxes that. Its edges are the free sheet's in HSE06, each moved as spin–orbit coupling moves r²SCAN's. The code is our DFT code, but for the crystal, the spin–orbit shifts and the glass's ε∞, which are VASP's. VASP is version 6.6.1, in our patched build r9 for the channel, and its unpatched build for the permittivity. Stacks and cells of the glass are tested by their structures, with limits of our own, and those that fail are left out of the means. A stack fails if its film flew apart in the melt, if its film is polarised, if it holds a molecule of N₂, or if it partly crystallised. A cell of the glass fails for either of the last two reasons, and also counts as partly crystallised if neighbouring cations' bond-order vectors q₆ overlap by over 0.5 on average. One with a bond between two anions is also run in r²SCAN on 2×2×2 k-points, and fails unless it has a gap of at least 0.5 eV there. Any that fail several tests are counted under only one. The method's own check against measurements was made without these tests. A film counts as polarised if its ions' formal charges, such as −2 for O, add up to a dipole of over 15 e Å, or if its potential varies by over 1 eV with depth. That potential is r²SCAN's at the atoms, less the bulk glass's, averaged over each of six layers 3 Å deep, and without the part that the two surfaces share in the median of this design's films. In 1 of the 6 cells of the glass that count, the relaxation stopped with a force of over 0.1 eV/Å left. The largest is 0.14 eV/Å.", "check_against_measurements": {"summary": "This method failed its check, against 20 barriers for holes by photoemission on MoS₂ and WS₂ of one or more layers. A change of insulator was 1.31 eV off (root mean square), where 0.5 was allowed and predicting no change gives 1.28. The values were 1.0 eV off, and the worst, one each of TiO₂ and ZnO, 2.5 eV. Three changes of channel on silica were 0.95 eV off, against 0.57. Six conduction edges by internal photoemission were from 0.4 eV too low to 1.4 eV too high. These figures are from before hydrogen was tethered to the anions in the melt. The channel's gap, which the barrier for electrons subtracts, is unchecked, as are the density, the permittivity and the bonds.", "properties": {}}, "caveats": ["A stack has a gap if r²SCAN gives it over 0.3 eV at its one k-point. The others are averaged in, and the mean is unsound if they are the majority.", "By our own rule, a cell is partly crystallised if its cations' strongest Bragg peak is over half a perfect crystal's. Glassy ones have 0.15 to 0.4 of it, and some lie between.", "The hybrid's gaps of these glasses can miss those of real films by about 2 eV either way. Silica's is 9.9 eV against a measured 8.9 (Afanas'ev and Stesmans, 2000).", "The quick quench leaves defects in some films, such as molecules of water, or silicon with under four anions."], "caution": "Some of these results are doubtful; see the notes after them.", "this_stack": {"electron_barrier_ev": 3.322, "hole_barrier_ev": 4.201, "r2scan_gap_at_one_k_point_ev": 2.006}, "mean_of_all_stacks": {"electron_barrier_ev": 3.299, "hole_barrier_ev": 4.225, "percent_with_a_gap": 100.0}, "stacks_in_the_mean": "8 of 16", "partly_crystallised": false, "strongest_bragg_peak_of_the_cations": 0.119, "closest_pair_across_without_hydrogen": {"atoms": "Se–O", "angstrom": 3.19}, "hydrogens_on_no_anion": 0, "oxygens_with_two_or_more_hydrogens": 0, "quench_ps": 14.7, "structure_from_learned_potential": {"lattice_angstrom": [[11.46, 0.0, 0.0], [-5.73, 9.924, 0.0], [0.0, 0.0, 28.809]], "sites_fractional": [["Mo", 0.1613, 0.6569, 0.0563], ["Se", 0.827, 0.3239, 0.9994], ["Se", 0.8267, 0.3235, 0.1138], ["Mo", 0.3276, 0.9898, 0.0568], ["Se", 0.9939, 0.657, 0.9992], ["Se", 0.9944, 0.6567, 0.114], ["Mo", 0.1611, 0.1565, 0.0565], ["Se", 0.8282, 0.8233, 0.9994], ["Se", 0.826, 0.8215, 0.1135], ["Mo", 0.3273, 0.4896, 0.0555], ["Se", 0.9937, 0.1565, 0.9993], ["Se", 0.9939, 0.1568, 0.114], ["Mo", 0.4934, 0.8227, 0.0562], ["Se", 0.1598, 0.4898, 0.9985], ["Se", 0.1619, 0.4902, 0.1133], ["Mo", 0.4936, 0.3234, 0.0564], ["Se", 0.1615, 0.9898, 0.9995], ["Se", 0.1608, 0.9903, 0.1142], ["Mo", 0.6596, 0.656, 0.0559], ["Se", 0.3269, 0.3219, 0.9985], ["Se", 0.3273, 0.3243, 0.1137], ["Mo", 0.827, 0.9891, 0.0568], ["Se", 0.4938, 0.657, 0.9982], ["Se", 0.4924, 0.6557, 0.1125], ["Mo", 0.66, 0.1564, 0.0567], ["Se", 0.3275, 0.8238, 0.9988], ["Se", 0.3274, 0.8229, 0.1139], ["Mo", 0.8266, 0.4904, 0.0567], ["Se", 0.4935, 0.1562, 0.9993], ["Se", 0.4938, 0.1572, 0.1141], ["Mo", 0.9944, 0.8235, 0.0567], ["Se", 0.66, 0.4894, 0.9987], ["Se", 0.6595, 0.4904, 0.1139], ["Mo", 0.994, 0.3238, 0.0566], ["Se", 0.6611, 0.99, 0.9995], ["Se", 0.6597, 0.9889, 0.1141], ["O", 0.7112, 0.1004, 0.2938], ["B", 0.2401, 0.4103, 0.8557], ["B", 0.4069, 0.6335, 0.5892], ["O", 0.0289, 0.479, 0.2894], ["O", 0.4154, 0.2499, 0.5421], ["O", 0.8882, 0.5082, 0.3402], ["B", 0.425, 0.6114, 0.8483], ["B", 0.7998, 0.8268, 0.87], ["B", 0.8802, 0.2521, 0.4879], ["O", 0.3973, 0.2704, 0.3207], ["O", 0.7156, 0.7077, 0.8454], ["O", 0.2617, 0.5946, 0.4776], ["B", 0.1387, 0.6684, 0.589], ["B", 0.0742, 0.2049, 0.8142], ["B", 0.4496, 0.6679, 0.2259], ["O", 0.2906, 0.3399, 0.2685], ["O", 0.5015, 0.6021, 0.6001], ["O", 0.1184, 0.3742, 0.2425], ["B", 0.2199, 0.7988, 0.514], ["B", 0.8129, 0.4825, 0.4405], ["O", 0.6362, 0.5019, 0.5964], ["B", 0.8301, 0.8427, 0.3679], ["O", 0.1388, 0.9572, 0.6506], ["O", 0.9537, 0.1953, 0.697], ["B", 0.1276, 0.0691, 0.6597], ["O", 0.5715, 0.187, 0.7614], ["O", 0.9647, 0.8846, 0.3751], ["B", 0.1222, 0.4454, 0.6207], ["B", 0.225, 0.9679, 0.805], ["B", 0.5896, 0.0952, 0.284], ["B", 0.5255, 0.3678, 0.6773], ["O", 0.5481, 0.1504, 0.8791], ["O", 0.1222, 0.7636, 0.6122], ["O", 0.1588, 0.9448, 0.4186], ["O", 0.4776, 0.7295, 0.8724], ["N", 0.7609, 0.6108, 0.2513], ["O", 0.9016, 0.0955, 0.6231], ["O", 0.3402, 0.5209, 0.4135], ["O", 0.3195, 0.5645, 0.553], ["O", 0.2012, 0.583, 0.7838], ["O", 0.0612, 0.1622, 0.5063], ["O", 0.2984, 0.1256, 0.4684], ["O", 0.6821, 0.5071, 0.3279], ["B", 0.658, 0.5179, 0.2819], ["B", 0.9017, 0.7029, 0.2597], ["B", 0.2395, 0.4626, 0.7004], ["B", 0.0284, 0.0509, 0.4804], ["O", 0.1323, 0.1597, 0.6256], ["O", 0.7382, 0.0028, 0.6834], ["O", 0.1732, 0.3407, 0.7233], ["N", 0.1104, 0.1054, 0.7064], ["B", 0.5053, 0.8536, 0.8556], ["B", 0.2533, 0.4217, 0.2469], ["N", 0.7341, 0.1971, 0.3718], ["O", 0.7595, 0.1706, 0.8966], ["O", 0.4241, 0.0841, 0.6987], ["B", 0.9848, 0.8541, 0.5368], ["O", 0.0629, 0.9149, 0.5743], ["O", 0.4468, 0.8439, 0.3073], ["O", 0.8618, 0.6422, 0.8031], ["O", 0.1953, 0.2873, 0.8361], ["B", 0.1137, 0.4964, 0.8159], ["O", 0.7362, 0.4146, 0.7792], ["O", 0.3345, 0.5709, 0.7244], ["B", 0.1037, 0.2911, 0.4912], ["O", 0.014, 0.3368, 0.4956], ["B", 0.8918, 0.0299, 0.3178], ["O", 0.0726, 0.0532, 0.8983], ["O", 0.4012, 0.752, 0.3859], ["B", 0.048, 0.4406, 0.246], ["B", 0.0776, 0.215, 0.7084], ["B", 0.4823, 0.231, 0.3358], ["O", 0.215, 0.4796, 0.6555], ["O", 0.7759, 0.6928, 0.4669], ["O", 0.961, 0.8382, 0.2508], ["O", 0.061, 0.3187, 0.6013], ["O", 0.0318, 0.0554, 0.4328], ["O", 0.3401, 0.544, 0.228], ["B", 0.5391, 0.5172, 0.6184], ["O", 0.3972, 0.7378, 0.608], ["O", 0.5407, 0.2506, 0.3806], ["O", 0.3224, 0.9337, 0.8076], ["B", 0.8386, 0.6465, 0.4961], ["O", 0.4887, 0.8738, 0.8105], ["B", 0.278, 0.498, 0.4557], ["O", 0.4208, 0.9079, 0.657], ["O", 0.1859, 0.9935, 0.7627], ["O", 0.1759, 0.9787, 0.8464], ["B", 0.258, 0.6126, 0.5244], ["B", 0.8613, 0.0935, 0.6678], ["B", 0.0529, 0.9631, 0.4088], ["O", 0.7706, 0.2304, 0.7967], ["B", 0.9192, 0.9301, 0.25], ["B", 0.7839, 0.5231, 0.3562], ["O", 0.9791, 0.4309, 0.8063], ["N", 0.7336, 0.3574, 0.5832], ["B", 0.6938, 0.28, 0.7787], ["O", 0.5653, 0.9546, 0.8874], ["O", 0.7949, 0.9048, 0.335], ["O", 0.2281, 0.3705, 0.4734], ["O", 0.8281, 0.9226, 0.2173], ["O", 0.5747, 0.6855, 0.219], ["B", 0.0363, 0.1933, 0.6155], ["B", 0.4571, 0.8143, 0.6467], ["O", 0.4797, 0.3045, 0.7191], ["O", 0.6157, 0.3451, 0.6538], ["B", 0.6742, 0.864, 0.6864], ["B", 0.3582, 0.1877, 0.5072], ["B", 0.766, 0.2998, 0.5531], ["B", 0.6632, 0.4017, 0.6104], ["B", 0.0604, 0.9586, 0.8664], ["O", 0.7474, 0.5857, 0.7309], ["B", 0.4209, 0.7469, 0.3381], ["N", 0.1994, 0.6926, 0.5419], ["N", 0.5541, 0.1711, 0.3133], ["O", 0.7757, 0.9078, 0.8971], ["O", 0.1591, 0.4679, 0.8561], ["B", 0.9041, 0.2931, 0.8082], ["B", 0.6256, 0.0936, 0.8866], ["B", 0.408, 0.3548, 0.285], ["O", 0.8353, 0.1811, 0.4464], ["O", 0.9908, 0.458, 0.2071], ["N", 0.2457, 0.8991, 0.4888], ["B", 0.4629, 0.8736, 0.2604], ["O", 0.8197, 0.3695, 0.4328], ["N", 0.7383, 0.7956, 0.7045], ["O", 0.8989, 0.1416, 0.3378], ["O", 0.9085, 0.7166, 0.5343], ["B", 0.236, 0.9873, 0.4584], ["O", 0.0925, 0.5414, 0.6061], ["B", 0.7429, 0.6932, 0.718], ["B", 0.7798, 0.5445, 0.7719], ["O", 0.3703, 0.489, 0.8713], ["B", 0.3791, 0.6207, 0.3825], ["O", 0.0652, 0.1029, 0.7874], ["O", 0.8404, 0.5313, 0.4849], ["N", 0.9299, 0.8444, 0.8573], ["O", 0.5289, 0.4451, 0.2656], ["B", 0.1092, 0.8768, 0.6118], ["B", 0.4096, 0.9073, 0.7847], ["O", 0.9682, 0.0363, 0.2809], ["O", 0.7319, 0.7332, 0.3901], ["O", 0.7859, 0.2312, 0.5209], ["N", 0.7805, 0.5506, 0.4052], ["B", 0.783, 0.1475, 0.3348], ["B", 0.9653, 0.5483, 0.3011], ["O", 0.5129, 0.0063, 0.2494], ["B", 0.4921, 0.1927, 0.7267], ["O", 0.5452, 0.792, 0.671], ["O", 0.9847, 0.6571, 0.2753], ["O", 0.9845, 0.9282, 0.5], ["B", 0.6194, 0.2055, 0.3586], ["O", 0.9601, 0.2145, 0.8184], ["O", 0.4188, 0.6084, 0.8006], ["O", 0.4339, 0.7802, 0.2272], ["B", 0.3208, 0.5893, 0.7701], ["B", 0.8418, 0.7232, 0.8314], ["O", 0.4179, 0.8962, 0.7381], ["B", 0.7595, 0.658, 0.4209], ["B", 0.4211, 0.9635, 0.6988], ["O", 0.4828, 0.4515, 0.6598], ["B", 0.7974, 0.2489, 0.4166], ["B", 0.1225, 0.0646, 0.7527], ["O", 0.4022, 0.6161, 0.3344], ["H", 0.7171, 0.6356, 0.2255], ["H", 0.6462, 0.7784, 0.2161], ["H", 0.9447, 0.5076, 0.2126], ["H", 0.8175, 0.0009, 0.2195], ["H", 0.805, 0.119, 0.8974], ["H", 0.5974, 0.2469, 0.8822], ["H", 0.9881, 0.0293, 0.913], ["H", 0.6822, 0.8826, 0.9021]]}, "structure_after_r2scan": {"lattice_angstrom": [[11.46, 0.0, 0.0], [-5.73, 9.924, 0.0], [0.0, 0.0, 28.809]], "sites_fractional": [["Mo", 0.1167, 0.572, 0.0566], ["Se", 0.7824, 0.2389, 0.9995], ["Se", 0.7827, 0.2383, 0.1146], ["Mo", 0.2834, 0.9049, 0.0566], ["Se", 0.9495, 0.5718, 0.999], ["Se", 0.9502, 0.5733, 0.114], ["Mo", 0.1176, 0.0722, 0.0565], ["Se", 0.7832, 0.7388, 0.9988], ["Se", 0.783, 0.7383, 0.1143], ["Mo", 0.2826, 0.4047, 0.0561], ["Se", 0.9508, 0.0731, 0.9993], ["Se", 0.9512, 0.0728, 0.1141], ["Mo", 0.4491, 0.7374, 0.0566], ["Se", 0.1158, 0.4053, 0.9986], ["Se", 0.117, 0.4057, 0.1144], ["Mo", 0.4498, 0.2384, 0.0565], ["Se", 0.117, 0.905, 0.9988], ["Se", 0.1167, 0.9053, 0.1143], ["Mo", 0.6162, 0.5717, 0.0564], ["Se", 0.2836, 0.2383, 0.9985], ["Se", 0.2834, 0.2389, 0.1141], ["Mo", 0.7837, 0.9054, 0.0568], ["Se", 0.4497, 0.5718, 0.9984], ["Se", 0.4486, 0.5698, 0.1137], ["Mo", 0.616, 0.0719, 0.0568], ["Se", 0.2833, 0.7383, 0.9988], ["Se", 0.2831, 0.7381, 0.1144], ["Mo", 0.7829, 0.4055, 0.0569], ["Se", 0.4499, 0.0716, 0.9988], ["Se", 0.4494, 0.0718, 0.1144], ["Mo", 0.9499, 0.7391, 0.0564], ["Se", 0.6167, 0.4051, 0.9988], ["Se", 0.6159, 0.4054, 0.1144], ["Mo", 0.95, 0.2395, 0.0568], ["Se", 0.6162, 0.9047, 0.9995], ["Se", 0.616, 0.9047, 0.1142], ["O", 0.6892, 0.1389, 0.2978], ["B", 0.2495, 0.4496, 0.8445], ["B", 0.4484, 0.6462, 0.5865], ["O", 0.9549, 0.4802, 0.2953], ["O", 0.4672, 0.2252, 0.514], ["O", 0.8286, 0.527, 0.3469], ["B", 0.4317, 0.6666, 0.843], ["B", 0.803, 0.8378, 0.8773], ["B", 0.9326, 0.3095, 0.4816], ["O", 0.3695, 0.2996, 0.3317], ["O", 0.7055, 0.715, 0.8569], ["O", 0.311, 0.6135, 0.4766], ["B", 0.1747, 0.6749, 0.5877], ["B", 0.1121, 0.2256, 0.808], ["B", 0.3969, 0.6882, 0.2363], ["O", 0.2462, 0.373, 0.2886], ["O", 0.5409, 0.6121, 0.5978], ["O", 0.0683, 0.3863, 0.2563], ["B", 0.2226, 0.779, 0.5068], ["B", 0.7786, 0.5135, 0.4483], ["O", 0.674, 0.5111, 0.5969], ["B", 0.7999, 0.8671, 0.3727], ["O", 0.1737, 0.963, 0.6486], ["O", 0.0111, 0.2217, 0.6979], ["B", 0.1668, 0.0773, 0.6578], ["O", 0.5807, 0.1839, 0.7606], ["O", 0.9316, 0.8941, 0.3726], ["B", 0.1697, 0.4573, 0.6189], ["B", 0.2321, 0.9402, 0.8], ["B", 0.5674, 0.1352, 0.2905], ["B", 0.553, 0.3737, 0.6764], ["O", 0.6287, 0.2212, 0.8749], ["O", 0.1574, 0.7701, 0.6104], ["O", 0.1194, 0.91, 0.4111], ["O", 0.4888, 0.7801, 0.8699], ["N", 0.7108, 0.6397, 0.2584], ["O", 0.9416, 0.1076, 0.6272], ["O", 0.399, 0.5551, 0.4117], ["O", 0.3544, 0.572, 0.5525], ["O", 0.2193, 0.5886, 0.7568], ["O", 0.1064, 0.1853, 0.501], ["O", 0.3003, 0.0869, 0.4511], ["O", 0.6445, 0.5657, 0.3388], ["B", 0.613, 0.5596, 0.2921], ["B", 0.8541, 0.7234, 0.2641], ["B", 0.3044, 0.4803, 0.694], ["B", 0.0575, 0.0671, 0.4779], ["O", 0.17, 0.1666, 0.6232], ["O", 0.8007, 0.0172, 0.6944], ["O", 0.2397, 0.3594, 0.7169], ["N", 0.1546, 0.1175, 0.7042], ["B", 0.5444, 0.9114, 0.8549], ["B", 0.2035, 0.4458, 0.2634], ["N", 0.7265, 0.2433, 0.3747], ["O", 0.8239, 0.2044, 0.8886], ["O", 0.4485, 0.0861, 0.6944], ["B", 0.012, 0.876, 0.5384], ["O", 0.1112, 0.9269, 0.5704], ["O", 0.451, 0.8925, 0.3207], ["O", 0.8292, 0.6197, 0.8161], ["O", 0.2183, 0.3212, 0.8338], ["B", 0.1265, 0.5035, 0.788], ["O", 0.7448, 0.4029, 0.7877], ["O", 0.3996, 0.5895, 0.7189], ["B", 0.1505, 0.3134, 0.4855], ["O", 0.0666, 0.3656, 0.49], ["B", 0.8511, 0.0459, 0.3185], ["O", 0.1139, 0.0499, 0.8884], ["O", 0.44, 0.7879, 0.396], ["B", 0.9818, 0.4349, 0.2547], ["B", 0.1345, 0.2353, 0.7059], ["B", 0.4672, 0.2736, 0.3433], ["O", 0.2749, 0.497, 0.6496], ["O", 0.7611, 0.7339, 0.4792], ["O", 0.9206, 0.8567, 0.2523], ["O", 0.101, 0.3287, 0.6014], ["O", 0.0378, 0.0599, 0.4308], ["O", 0.2833, 0.571, 0.2456], ["B", 0.5751, 0.5265, 0.6172], ["O", 0.4481, 0.7581, 0.6022], ["O", 0.5365, 0.3017, 0.3863], ["O", 0.3327, 0.9102, 0.8037], ["B", 0.8221, 0.6794, 0.5059], ["O", 0.5499, 0.9454, 0.8093], ["B", 0.3295, 0.5208, 0.453], ["O", 0.4601, 0.9169, 0.6539], ["O", 0.2154, 0.9921, 0.759], ["O", 0.152, 0.9128, 0.8373], ["B", 0.2959, 0.6223, 0.5234], ["B", 0.9124, 0.1107, 0.6731], ["B", 0.0313, 0.9556, 0.4049], ["O", 0.7897, 0.2219, 0.7861], ["B", 0.8708, 0.9421, 0.248], ["B", 0.7395, 0.561, 0.3656], ["O", 0.9975, 0.4196, 0.7741], ["N", 0.7947, 0.3869, 0.5901], ["B", 0.7056, 0.2718, 0.7777], ["O", 0.6062, 0.0078, 0.888], ["O", 0.7599, 0.9232, 0.3391], ["O", 0.2757, 0.3898, 0.4673], ["O", 0.7819, 0.9248, 0.2132], ["O", 0.5058, 0.6912, 0.2162], ["B", 0.0747, 0.2033, 0.616], ["B", 0.5095, 0.8359, 0.6408], ["O", 0.4949, 0.3025, 0.7159], ["O", 0.6527, 0.3585, 0.6562], ["B", 0.7202, 0.8788, 0.6897], ["B", 0.3876, 0.1567, 0.4839], ["B", 0.8222, 0.344, 0.5536], ["B", 0.7088, 0.4188, 0.6138], ["B", 0.0641, 0.9359, 0.8618], ["O", 0.7328, 0.5672, 0.7407], ["B", 0.4492, 0.797, 0.3476], ["N", 0.2278, 0.6932, 0.5397], ["N", 0.5435, 0.2227, 0.3183], ["O", 0.7931, 0.9298, 0.9031], ["O", 0.163, 0.4955, 0.8327], ["B", 0.9272, 0.2881, 0.789], ["B", 0.6881, 0.146, 0.8832], ["B", 0.3678, 0.3876, 0.2996], ["O", 0.883, 0.2679, 0.4379], ["O", 0.9179, 0.4259, 0.2139], ["N", 0.2192, 0.855, 0.4757], ["B", 0.4418, 0.9094, 0.2733], ["O", 0.7804, 0.3993, 0.4386], ["N", 0.7531, 0.7902, 0.7124], ["O", 0.8705, 0.1601, 0.3409], ["O", 0.9052, 0.7482, 0.5423], ["B", 0.2128, 0.9471, 0.4462], ["O", 0.1358, 0.5523, 0.6072], ["B", 0.741, 0.6807, 0.7269], ["B", 0.7663, 0.5275, 0.7818], ["O", 0.3708, 0.5409, 0.8634], ["B", 0.4316, 0.6646, 0.3857], ["O", 0.1304, 0.1294, 0.7869], ["O", 0.8121, 0.5601, 0.4931], ["N", 0.9233, 0.8397, 0.8611], ["O", 0.4828, 0.4809, 0.2781], ["B", 0.1478, 0.885, 0.6094], ["B", 0.445, 0.9253, 0.7818], ["O", 0.9106, 0.0496, 0.2778], ["O", 0.7101, 0.7804, 0.4043], ["O", 0.8463, 0.2921, 0.5172], ["N", 0.7484, 0.5893, 0.415], ["B", 0.7651, 0.1828, 0.3381], ["B", 0.9019, 0.5593, 0.3068], ["O", 0.4793, 0.038, 0.2602], ["B", 0.5081, 0.1916, 0.7241], ["O", 0.6103, 0.8281, 0.6615], ["O", 0.9296, 0.6707, 0.2812], ["O", 0.02, 0.9496, 0.5001], ["B", 0.6148, 0.2586, 0.3626], ["O", 0.9898, 0.2194, 0.8036], ["O", 0.4333, 0.6763, 0.7955], ["O", 0.3975, 0.8081, 0.2427], ["B", 0.3538, 0.6213, 0.7577], ["B", 0.822, 0.7149, 0.8409], ["O", 0.4517, 0.9047, 0.7353], ["B", 0.7366, 0.6998, 0.4331], ["B", 0.4536, 0.9692, 0.6955], ["O", 0.5122, 0.4577, 0.6576], ["B", 0.7974, 0.3038, 0.4174], ["B", 0.1657, 0.0761, 0.7504], ["O", 0.4467, 0.6759, 0.337], ["H", 0.6677, 0.6561, 0.2303], ["H", 0.5787, 0.7812, 0.2095], ["H", 0.8604, 0.4646, 0.2144], ["H", 0.767, 0.0006, 0.2117], ["H", 0.851, 0.1378, 0.8933], ["H", 0.6914, 0.3166, 0.875], ["H", 0.0463, 0.051, 0.908], ["H", 0.7031, 0.9116, 0.9109]]}, "definitions": "The barrier for holes is the channel's valence edge less the insulator's, and that for electrons is the insulator's conduction edge less the channel's. By our own rule, the glass's valence edge passes over one filled level for every 20 anions, which in oxides usually puts it 0.2 to 0.7 eV under the highest, and with nitrogen can put it further. Its conduction edge passes over up to as many empty levels that are spread over fewer than ten atoms.", "notes_on_the_results": {"caveats": ["The barriers rest on the dipoles of the film's faces, which the potential and the assumed amount of hydrogen set, and the standard errors leave that out. The potential feels no long-range field, and nothing keeps a film unpolarised. So a stack's barriers are for the film's middle, between faces whose own can differ by up to 1 eV in the stacks that count. An insulator that is grown on a sheet may meet it quite differently, and its screening of the sheet's gap isn't included."]}, "run_times": ["r²SCAN and HSE06 on the channel in our DFT code, 2 runs (3 to 12 atoms): 10 to 58 s each on 16 vCPUs (AMD EPYC).", "melt, quench and vibrations of the glass with PET-MAD, 6 runs (136 atoms): 3,116 to 3,662 s each on 4 vCPUs (AMD EPYC).", "r²SCAN relaxation of the glass in our DFT code, 6 runs (136 atoms): 267 to 614 s each on 16 vCPUs (AMD EPYC).", "levels of the glass in our DFT code, once with HSE06 and twice with dielectric-dependent PBE0, 6 runs (136 atoms): 263 to 459 s each on 16 vCPUs (AMD EPYC, Intel Xeon).", "melt and quench of the film with PET-MAD, 16 runs (172 atoms): 2,435 to 3,441 s each on 4 vCPUs (AMD EPYC).", "relaxation of the sheet on the film with PET-MAD and D3, 16 runs (208 atoms): 508 to 1,264 s each on 4 vCPUs (AMD EPYC).", "r²SCAN+rVV10 relaxation of the stack in our DFT code, 16 runs (208 atoms): 75 to 207 s each on 16 vCPUs (AMD EPYC, Intel Xeon)."]}